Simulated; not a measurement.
{"formula": "GeF3", "space_group": "Fm-3m", "property": "phonon spectrum", "method": {"name": "harmonic phonons by finite displacements in r²SCAN", "program": "Our DFT code for the forces and phonopy 4.13 for the interpolation, with our own scripts for the force constants and sums", "known_error": "In our tests of r²SCAN, 11 of 136 crystals with a measured structure had an imaginary mode, and in 7 crystals whose lowest mode was at 20i to 73i cm⁻¹, VASP's lay within 9 cm⁻¹ of it."}, "notes": ["The force constants are from frozen waves at 8 distinct wavevectors, on a superlattice that is at least 22 Å across.", "The LO–TO splitting is from Born charges and ε∞ found by perturbation theory in our DFT code with r²SCAN.", "The optical frequencies at Γ are without the shift of the longitudinal modes.", "The zone's boundary is listed only where a wave doubles the cell.", "The dispersion's lines are in the reciprocal axes of the conventional cell, and run from Γ up to the wave that doubles the primitive cell. A point with * is interpolated, which is least sure for the lowest branches, and can make a real mode imaginary. At ζ = 0 the longitudinal modes have their shift for that direction.", "A negative frequency is an imaginary one.", "The remaining notes are on the crystal's structure and ground state.", "The gap of a halide in r²SCAN is typically 25 to 35% too narrow, by our tests."], "caution": "Some of these results are doubtful; see the notes after them.", "structure": {"cell": {"a": 8.053}, "sites": [["Ge", "4a", 0, 0, 0], ["Ge", "4b", 0.5, 0.5, 0.5], ["F", "24e", 0.2241, 0, 0]], "relaxed_in": "r²SCAN", "starting_structure": "a calculated one, made by putting other elements into a structure from the Materials Project or the Crystallography Open Database and relaxing it with the learned potential PET-OMat"}, "values": {"has_imaginary_modes": true, "most_imaginary_frequency_cm-1": -91, "most_imaginary_at": "X", "highest_frequency_cm-1": 658, "optical_frequencies_at_gamma_cm-1": [-51, -51, -51, 96, 96, 96, 179, 179, 179, 288, 288, 288, 318, 318, 318, 437, 437, 512, 512, 512, 629], "highest_longitudinal_frequency_at_gamma_cm-1": 644, "frequencies_at_zone_boundary_cm-1": {"X": [-91, -50, -40, -40, 52, 52, 72, 72, 86, 181, 181, 182, 277, 277, 290, 332, 332, 356, 437, 513, 513, 516, 554, 618], "L": [-62, -62, -14, 82, 82, 94, 94, 129, 173, 185, 185, 185, 282, 282, 286, 315, 315, 341, 361, 361, 553, 553, 610, 658]}, "dispersion_cm-1": {"(ζ, 0, 0)": {"ζ = 0": [-51, -51, -51, 0, 0, 0, 96, 96, 179, 179, 179, 223, 288, 288, 288, 318, 318, 321, 437, 437, 511, 511, 629, 644], "ζ = 1/4*": [-51, -50, -50, 18, 18, 60, 97, 97, 180, 180, 180, 211, 285, 285, 288, 320, 321, 321, 429, 436, 512, 512, 625, 648], "ζ = 1/2": [-51, -47, -47, 28, 28, 73, 90, 90, 173, 180, 180, 181, 281, 281, 289, 326, 326, 331, 435, 437, 512, 512, 619, 634], "ζ = 3/4*": [-53, -50, -43, -43, 43, 43, 78, 78, 119, 181, 181, 181, 278, 278, 290, 330, 330, 351, 438, 470, 512, 512, 596, 618], "ζ = 1": [-91, -50, -40, -40, 52, 52, 72, 72, 86, 181, 181, 182, 277, 277, 290, 332, 332, 356, 437, 513, 513, 516, 554, 618]}, "(ζ, ζ, 0)": {"ζ = 0": [-51, -51, -51, 0, 0, 0, 96, 96, 179, 179, 179, 223, 288, 288, 288, 318, 318, 321, 437, 437, 511, 511, 629, 644], "ζ = 1/4*": [-56, -50, -44, 25, 53, 73, 97, 97, 178, 180, 182, 209, 285, 286, 286, 313, 324, 326, 397, 432, 513, 536, 621, 650], "ζ = 1/2": [-70, -56, -12, 38, 71, 89, 98, 106, 170, 178, 181, 189, 281, 282, 283, 315, 334, 336, 361, 438, 513, 553, 614, 643], "ζ = 3/4*": [-85, -60, 43, 48, 49, 68, 84, 86, 120, 179, 182, 186, 278, 278, 286, 324, 335, 349, 396, 466, 516, 538, 602, 619], "ζ = 1": [-91, -50, -40, -40, 52, 52, 72, 72, 86, 181, 181, 182, 277, 277, 290, 332, 332, 356, 437, 513, 513, 516, 554, 618]}, "(ζ, ζ, ζ)": {"ζ = 0": [-51, -51, -51, 0, 0, 0, 96, 96, 179, 179, 179, 223, 288, 288, 288, 318, 318, 321, 437, 437, 511, 511, 629, 644], "ζ = 1/8*": [-52, -52, -47, 31, 31, 44, 97, 97, 178, 180, 180, 219, 287, 287, 287, 317, 317, 325, 423, 423, 521, 521, 624, 648], "ζ = 1/4": [-55, -55, -38, 57, 57, 83, 96, 96, 176, 182, 182, 209, 284, 284, 286, 315, 315, 332, 395, 395, 537, 537, 618, 653], "ζ = 3/8*": [-60, -60, -24, 75, 75, 95, 95, 114, 174, 184, 184, 195, 283, 283, 286, 315, 315, 338, 371, 371, 549, 549, 612, 657], "ζ = 1/2": [-62, -62, -14, 82, 82, 94, 94, 129, 173, 185, 185, 185, 282, 282, 286, 315, 315, 341, 361, 361, 553, 553, 610, 658]}}, "density_of_states": {"bin_width_cm-1": 40, "percent_of_modes": [4, 8, 11, 2, 14, 0, 3, 12, 10, 3, 3, 1, 3, 6, 0, 6, 2], "percent_imaginary": 11.0}, "mean_frequency_cm-1": null, "zero_point_energy_meV_per_atom": null, "vibrational_entropy_J_per_K_mol_atoms": null, "isochoric_heat_capacity_J_per_K_mol_atoms": null}, "ground_state": {"method": "r²SCAN", "program": "our DFT code", "energy_above_hull_meV_per_atom": 34, "magnetic_order": "none"}, "notes_on_the_results": {"notes": ["There are imaginary modes at 8 of the 8 wavevectors that were calculated. The lowest calculated mode is 91i cm⁻¹ at X. It has 75% of its kinetic energy on F and 25% on Ge, and moves the atoms mostly along the wavevector. F moves furthest. So the crystal would distort at 0 K, unless zero-point motion prevents it. Heat can make such a structure stable, which harmonic phonons can't show.", "The sums over the modes don't count as values, since they need every mode to be real. With every imaginary mode, which is 11.0% of all, taken as a real one of the same size, the sums over the zone give a mean frequency of 258 cm⁻¹, a zero-point energy of 47.9 meV per atom, and at 298 K an entropy of 30.3 and a heat capacity of 21.1 J/(K·mol of atoms). The lowest gap in the spectrum runs from 223 to 277 cm⁻¹.", "The remaining notes are on the crystal's structure and ground state.", "Only estimates put some other structures of this formula higher, so one may still be lower. They rest partly on a stored DFT result in our DFT code's r²SCAN+rVV10, shifted by a fit to the scale of our DFT code's r²SCAN, and partly on a structure that a learned potential relaxed, and DFT didn't."]}, "run_times": {"this_property": ["Our DFT code, r²SCAN single point, 32 runs: from 6 s (8 atoms, 4×4×4 k-mesh) to 28 s (32 atoms, 16 k-points) on 4 vCPUs (AMD EPYC), summing to 10 min.", "Our DFT code, r²SCAN DFPT permittivity and Born charges with their ground state (8 atoms, 4×4×4 k-mesh, further k-points of its own for the field's response): 11 s on 4 vCPUs (AMD EPYC).", "phonopy, phonon spectrum and thermal properties from given force constants (8 atoms): 4 s on 4 vCPUs (Intel Xeon).", "phonopy, phonon density of states from given force constants (8 atoms): 4 s on 4 vCPUs (Intel Xeon).", "phonopy, phonon dispersion from given force constants (8 atoms): 3 s on 4 vCPUs (Intel Xeon).", "Together these used 43 vCPU-minutes."]}}